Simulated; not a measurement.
{"formula": "Sr2La2CoW2O12", "space_group": "R-3m", "property": "pair of antisites", "of": {"defect": "two of Co, La, Sr and W on each other's sites", "charge": 0}, "method": {"name": "r²SCAN+U (U = 2.3 eV on Co and 3 eV on W) supercell, relaxed in a fixed cell", "program": "dft", "known_error": "It wasn't checked against measurement; in our tests larger cells changed it by up to 0.52 eV, and may change it by more where the two atoms aren't neighbours or leave their sites."}, "notes": ["Those differ slightly, which adds to the error of any difference between the runs, and can by itself fail a check.", "Only the neutral defect was calculated, though in a crystal with a gap a charged one may cost less.", "The values leave out spin–orbit coupling.", "The remaining notes are on the crystal's structure and ground state.", "In our tests on oxides, the gap in r²SCAN with a U missed measured ones by 0.5 eV on average, and was about as often too wide as too narrow.", "r²SCAN+U can choose the wrong magnetic order, or give one to a crystal that really has none."], "caution": "The crystal's structure or ground state is in some doubt; see the notes after the results.", "structure": {"cell": {"a": 5.587, "c": 26.792}, "sites": [["Sr", "6c", 0, 0, 0.1356], ["La", "6c", 0, 0, 0.2923], ["Co", "3a", 0, 0, 0], ["W", "6c", 0, 0, 0.4222], ["O", "18h", 0.1558, 0.8442, 0.6261], ["O", "18h", 0.165, 0.835, 0.212]], "relaxed_in": "r²SCAN+U (U = 2.3 eV on Co and 3 eV on W)", "starting_structure": "a calculated one from the Open Quantum Materials Database"}, "values": {"energy_to_exchange_two_nearby_atoms_eV": null}, "ground_state": {"method": "r²SCAN+U", "program": "dft", "energy_above_hull_meV_per_atom": 37, "magnetic_order": "ferromagnetic", "kind_of_order_is_decided_in_this_method": false}, "notes_on_the_results": {"notes": ["Its energy isn't settled. The crystal itself has a lower form, into which the defect lets it relax. With both atoms back on their own sites, the supercell of 76 atoms relaxes to 38 meV per atom under the crystal, or 2.88 eV in all. There O has moved furthest, by 0.37 Å, and to within 0.1 Å the space group is R-3. In a supercell of 76 atoms that repeats every 11.0 Å, the calculation gave 2.32 eV for the exchange of La–Sr (4.10 Å). The swap is set against the supercell relaxed without it, which lies 2.88 eV under the undistorted crystal. A lone swap's energy in this crystal may be very different, so nothing here counts as a value. A learned potential (PET-OMat) finds the crystal itself ready to distort, as DFT does, so DFT started from the undistorted crystal. Other minima weren't looked for, and one may be lower.", "The remaining notes are on the crystal's structure and ground state.", "The magnetic order is undecided, since the lowest states are too close to rank with confidence."]}, "run_times": {"this_property": ["The learned potential PET-OMat, relaxations of a supercell with an antisite pair (76 atoms, 7 defect positions): 42 s on 16 vCPUs (Intel Xeon).", "r²SCAN+U relaxation in a fixed cell, 10 runs (76 atoms, 9 k-points, spin-polarised): from 84 s (7 steps) to 14 min (33 steps) on 16 vCPUs, summing to 51 min.", "r²SCAN+U single point, 10 runs (76 atoms, spin-polarised): from 54 s to 4.6 min (both of those: 9 k-points) on 16 vCPUs (Intel Xeon), summing to 21 min.", "r²SCAN+U single point (19 atoms, 64 k-points, spin-polarised): 47 s on 4 vCPUs (AMD EPYC 7R43).", "r²SCAN+U single point (76 atoms, 9 k-points, spin-polarised): 10 min on 16 vCPUs (Intel Xeon).", "r²SCAN+U single point (19 atoms, 36 k-points, spin-polarised): 11 s on 4 vCPUs (AMD EPYC).", "Together these used 22 vCPU-hours.", "Its runs, timed or not, include those on the perfect crystal."]}}